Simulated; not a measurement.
{"formula": "YbS", "space_group": "Fm-3m", "property": "the elastic constants, and the bulk, shear and Young's moduli, in a hybrid", "method": {"name": "small strains in a hybrid, starting from the crystal as relaxed in HSEsol", "program": "dft", "run_in": "HSEsol", "as_run": ["The DFT code strained the relaxed crystal in HSEsol. Its stresses aren't corrected for its coarse k-mesh, since r²SCAN may not hold this insulator's state."], "in_general": "The crystal is strained slightly along each independent direction, in the hybrid that relaxed it and its own magnetic order. Each cell's atoms are relaxed on a coarse k-mesh, and r²SCAN's change of stress on a fine one corrects for that, except in a magnetic or correlated insulator, or where a strain nearly closes r²SCAN's gap. The moduli are Hill's means at 0 K. The DFT code relaxes the crystal and each strained cell's atoms, and gives the stresses. Our own scripts combine them and fit the constants."}, "caution": "Some of these results are doubtful; see the notes after them.", "structure": {"cell": {"a": 5.633}, "sites": [["Yb", "4a", 0, 0, 0], ["S", "4b", 0.5, 0.5, 0.5]], "relaxed_in": "HSEsol", "starting_structure": "a measured one from the Crystallography Open Database"}, "values": {"bulk_modulus_in_GPa": 62, "shear_modulus_in_GPa": 48, "Young's_modulus_in_GPa": 115}, "notes_on_the_results": {"notes": ["The DFT code strained the relaxed crystal in HSEsol. Its stresses aren't corrected for its coarse k-mesh, since r²SCAN may not hold this insulator's state.", "Elastic constants in GPa (atoms relaxed under strains of about 1%): C₁₁ = 157, C₁₂ = 15.0, C₄₄ = 37.4.", "A polycrystal, by Hill's mean: bulk modulus 62.2 GPa, shear modulus 48.4 GPa, Young's modulus 115 GPa, Poisson's ratio 0.19."]}, "run_times": {"this_calculation": ["HSEsol relaxation in a fixed cell for the elastic constants, 3 runs (2 atoms, 1,024 k-points, 1 step): 18 to 38 s each on 16 vCPUs (AMD EPYC), summing to 91 s."]}}